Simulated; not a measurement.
{"formula": "Cs2LaPuSe4", "space_group": "P2/m", "property": "electric field gradients and quadrupole couplings", "method": {"name": "r²SCAN+rVV10", "program": "dft", "known_error": "In our tests on 74 crystals, none a known magnet or with a U, 83 quadrupole couplings lay typically 10% from the measured ones, but small ones can be far off, and in four salts with nearly degenerate d orbitals Fe's Mössbauer splittings were mostly 1.6 to 3 times too large."}, "notes": ["The gradients are for atoms at rest. Vzz is the tensor's principal value of largest size. A coupling is the size of eQVzz/h, for the isotope's tabulated quadrupole moment Q (Stone, IAEA, INDC(NDS)-0833, 2021). A site's number counts its element's sites in the structure's order.", "Spin–orbit coupling is left out, which can move the gradients at and beside Pu. In our tests it moved some heavy elements' by next to nothing, and Bi's in Bi₂Se₃ by over half.", "The gradients are those of the magnetic state, whose order, uneven filling of the orbitals or slight distortion can give a site a gradient or an asymmetry that the structure's symmetry forbids. Where it makes a site's atoms differ, the largest is given. An NQR line leaves out the hyperfine field of that order, which would split it.", "The remaining notes are on the crystal's structure and ground state.", "A partly filled 5f shell has several states in r²SCAN, and a calculation can end in one that is up to 0.1 eV per atom above the lowest, with another gap and another ranking of the magnetic orders.", "r²SCAN puts the filled 5f levels of plutonium too high and the empty ones too low, so the real gap may be much wider than r²SCAN's.", "With spin–orbit coupling a gap in r²SCAN+rVV10 is usually too narrow, so it needn't be nearer the real one than the gap without.", "r²SCAN+rVV10 can choose the wrong magnetic order, or give one to a crystal that really has none."], "caution": "Some of these results are doubtful; see the notes after them.", "values": {"sites": {"Cs1": {"Vzz_1e21_V_per_m2": -11.8, "asymmetry": 0.07, "isotope": "133Cs", "quadrupole_coupling_size_MHz": 0.979, "highest_NQR_line_MHz": 0.21}, "Cs2": {"Vzz_1e21_V_per_m2": -12.8, "asymmetry": 0.09, "isotope": "133Cs", "quadrupole_coupling_size_MHz": 1.06, "highest_NQR_line_MHz": 0.228}, "La": {"Vzz_1e21_V_per_m2": 5.11, "asymmetry": 0.16, "Vzz_axis": "at 55° to its shortest bond (to Se)", "isotope": "139La", "quadrupole_coupling_size_MHz": 25.5, "highest_NQR_line_MHz": 5.44}, "Pu": {"Vzz_1e21_V_per_m2": null}, "Se1": {"Vzz_1e21_V_per_m2": 2.28, "asymmetry": 0.42}, "Se2": {"Vzz_1e21_V_per_m2": 1.52, "asymmetry": 0.93}}}, "structure": {"cell": {"a": 7.591, "b": 4.413, "c": 8.681, "beta": 107.05}, "sites": [["Cs", "1a", 0, 0, 0], ["Cs", "1e", 0.5, 0.5, 0], ["La", "1f", 0, 0.5, 0.5], ["Pu", "1g", 0.5, 0, 0.5], ["Se", "2m", 0.2366, 0, 0.6923], ["Se", "2n", 0.2772, 0.5, 0.3112]], "relaxed_in": "r²SCAN+rVV10", "starting_structure": "a calculated one from the Alexandria database"}, "ground_state": {"method": "r²SCAN+rVV10", "program": "dft", "energy_above_hull_meV_per_atom": 4, "magnetic_order": "ferromagnetic", "kind_of_order_is_decided_in_this_method": false}, "notes_on_the_results": {"notes": ["In 10²¹ V/m², Vzz comes out as +13.9 (asymmetry 0.05) at Pu. That isn't given as a value, since the f shell may be partly filled, and this calculation can't be relied on for which of its orbitals are filled.", "Where the asymmetry is near 1, Vzz's sign and axis say little.", "The remaining notes are on the crystal's structure and ground state.", "The ground state's moments on plutonium are the spins alone, without the orbital moments that spin–orbit coupling brings. The real moments on plutonium, and their order, may be quite different, or they may vanish.", "The magnetic order is undecided, since the lowest states are too close to rank with confidence.", "The gap depends on the order: in r²SCAN+rVV10 and on the same k-points, another state, with opposed spins and no net moment, has a gap that is 0.06 eV wider."]}, "run_times": {"this_property": ["r²SCAN+rVV10 single point with electric field gradients (8 atoms, 144 k-points, spin-polarised): 69 s on 16 vCPUs (Intel Xeon)."]}}